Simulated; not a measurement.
{"property": "XPS core-level shifts at a defect", "host": "cubic BN", "formula": "BN", "space_group": "F-43m", "defect": "C on a site of N next to Mg on a site of B", "symbol": "C_N–Mg_B(0)", "charge": 0, "series": ["Core-level shifts of Mg in cubic BN", "Core-level shifts of the host's atoms around a guest on a site of N next to Mg on a site of B in cubic BN"], "method": "Every value is calculated by DFT, and not measured, in the plane-wave PAW program VASP 6.6.1. The cell has 216 sites, on a lattice from r²SCAN in our DFT code, with one mean-value k-point, a cutoff of 410 eV and the PAW files B_GW, C, Mg_GW and N. The start is the lowest state of this charge in an earlier search of many sites, shapes and spins, in r²SCAN and HSE06. Its relaxation is in the meta-GGA r²SCAN, as a closed shell. That state's bonds, charges and core levels are used to choose at most three atoms, within 5.5 Å of the defect. On that structure, r²SCAN, the screened hybrid HSE06 and the GGA PBEsol give each one's binding energy as the difference of two total energies (ΔSCF), without and with a whole core hole. Its electron leaves the cell, the valence electrons relax, and the atoms and the other core electrons are held. The hole has no spin, and there is no spin–orbit coupling. Such an energy holds a constant of the PAW file, so only its shift is given, from a reference in the same supercell. Our own code aligns each cell with the perfect one by its far atoms' core levels, and takes out the potential of a charged defect's images, as Kumagai and Oba's point charges (Phys. Rev. B 89, 195205) in the crystal's calculated static permittivity. Bader charges are from critic2, with the smooth valence density summed in the whole density's basins, so they can differ from all-electron ones. The warm-ups start from neutral atoms' density, which in a charged cell draws a harmless warning from VASP's mixer (BRMIX).", "definitions": "A positive shift is to a higher binding energy. It's that between two peaks of one sample, with one Fermi level, in the limit of few defects. A defect that moves the Fermi level also moves all the peaks together, which isn't counted. A charged defect's own potential is counted, with no screening by free carriers or by a nearby defect of the other sign. The initial-state part is from the Kohn–Sham core level in the ground state, and the screening part is the rest, which is negative where the electrons screen the hole better than at the reference. The final state is the one that an SCF with a closed shell reached, and there are no satellites, widths or intensities. Few atoms lie beside a dilute defect, so a shift doesn't show that its peak could be seen. A small v is a vacancy.", "lab_check": "This method missed its lab check, whose mark was a mean miss of 25%. On 36 shifts of a host's atom with one or two known bonds changed, r²SCAN's mean miss was 0.63 eV, or 56% of the measured shifts' mean size (59% in HSE06 and 52% in PBEsol). Of the 34 that were measured at 0.3 eV or more, it gave 33 the right sign and 1 almost no shift, but it gave the smaller shift of Si–H in silicon the wrong sign. All are lines of O, C, Si, Ge or As, so no metal's line was checked, and none was measured at a lone defect in a bulk crystal. They are of the same bond at a surface, at an interface or in a film, where its strain, screening and charge differ. Our shift was too large in 13 of the 14 where our defect was charged (mostly O–H), and too small in 15 of the 22 where it was neutral. On 6 shifts between two forms of a guest, mostly in heavily doped or implanted samples, r²SCAN's mean miss was 2.55 eV (89%), with every sign right. Most of that miss is from two shifts in SiO₂ between forms of opposite charge, which it made about 2.5 times too large.", "known_error": "In our tests in r²SCAN, a cell about twice as large moved 35 shifts at 16 charged defects by a mean 0.02 eV (1.5% of their mean size) and at most 0.08, and 12 shifts at 6 neutral ones by a mean 0.04 eV (6%) and at most 0.15, at a deep defect in silicon. A cutoff of 600 eV with harder PAW files for the light elements moved 20 shifts by a mean 0.01 eV (0.7%). Like atoms' core levels in the perfect cells differ by up to 0.04 eV, and mostly by under 0.01, so a shift of under 0.1 eV means little. Searching 61 defects again, with three times the random moves, found a lower state at 7 of their 183 stable charges (4%).", "notes": ["In our test on one pair of gas molecules, the frozen core of this PAW file for Mg made the Mg 2p shift 13% larger than all-electron ΔSCF's in PySCF.", "In our test on one pair of gas molecules, the frozen core of this PAW file for B made the B 1s shift 7% larger than all-electron ΔSCF's in PySCF."], "lines": [{"line": "C 1s", "atom": "C1", "which": "the defect's own C", "neighbours_in_r²SCAN": "3 B at 1.55 Å and 1 Mg at 1.91 Å", "Bader_charge_in_r²SCAN_e": -1.83, "against": "the line of C_N(-1) in the same crystal", "no_value": {"r²SCAN": "With the core hole, the far atoms feel about half of the usual charge or less, by a rough test of ours. So unless a filled defect level is only polarised, the valence band may have given the defect much of an electron, leaving a hole spread over the cell, whose energy this cell can't give."}}, {"line": "Mg 2p", "atom": "Mg2", "which": "the defect's own Mg", "neighbours_in_r²SCAN": "3 N at 1.83 Å and 1 C at 1.91 Å", "Bader_charge_in_r²SCAN_e": 1.55, "against": "the line of Mg_B(-1) in the same crystal", "note": "With the hole the far atoms feel only part of the charge that they do of a hole in the perfect crystal (57% in r²SCAN, 72% in HSE06 and 54% in PBEsol). So some charge may have fallen towards that hole, or another final state may lie close by, and this shift is less sure.", "shift_eV": {"r²SCAN": 1.58, "HSE06": 1.78, "PBEsol": 1.46}, "agreement_between_methods": "The three methods agree on the sign. They span 0.32 eV, or 20% of their mean size.", "parts_in_r²SCAN_eV": {"initial_state": 1.8, "screening": -0.22}, "alignment_and_images_included_in_r²SCAN_eV": 0.52, "reference_sites_in_r²SCAN": [{"neighbours": "4 N at 1.82 Å", "Bader_charge_e": 1.55}]}, {"line": "B 1s", "atom": "B5", "which": "the B whose bonds the defect changes most, or one of several such, which is on or near a site of its own, 1.5 Å from the nearest part of the defect", "neighbours_in_r²SCAN": "1 C at 1.55 Å and 3 N at 1.56 to 1.60 Å", "Bader_charge_in_r²SCAN_e": 2.11, "against": "the line of B in the perfect crystal", "shift_eV": {"r²SCAN": -0.46, "HSE06": -0.33, "PBEsol": -0.5}, "agreement_between_methods": "The three methods agree on the sign. They span 0.17 eV, or 40% of their mean size.", "parts_in_r²SCAN_eV": {"initial_state": -0.22, "screening": -0.24}, "alignment_and_images_included_in_r²SCAN_eV": 0.03, "reference_sites_in_r²SCAN": [{"neighbours": "4 N at 1.56 Å", "Bader_charge_e": 2.19}]}], "structure_in_r²SCAN": {"shape": "One C lies 0.44 Å from a 4-fold site of N, with 3 B at 1.55 Å and 1 Mg at 1.91 Å. One Mg lies on a 4-fold site of B, with 3 N at 1.83 Å and 1 C at 1.91 Å. Those two atoms are 1.91 Å apart.", "largest_force_eV_per_Å": 0.03, "triplet_above_the_closed_shell_at_this_structure_and_k_point_eV": 1.02, "nearest_and_most_shifted_atoms": {"columns": "atom, x, y and z (Å from the defect's middle), Bader charge (e), and initial-state shift (eV; B 1s, C 1s, Mg 2p and N 1s) from its own site in the perfect crystal, or for one of the defect's own atoms from its reference", "rows": ["C1 0.552 0.552 0.552 -1.83 +4.70", "Mg2 -0.552 -0.552 -0.552 +1.55 +1.80", "B3 -0.656 1.235 1.234 +2.11 -0.22", "B4 1.236 -0.656 1.235 +2.11 -0.22", "B5 1.238 1.238 -0.654 +2.11 -0.22", "N6 -1.636 -1.636 0.447 -2.21 -1.51", "N7 -1.636 0.449 -1.637 -2.21 -1.46", "N8 0.449 -1.636 -1.637 -2.21 -1.46", "N9 0.320 2.134 2.133 -2.07 +0.67", "N10 2.134 0.320 2.133 -2.07 +0.67", "N11 2.136 2.136 0.318 -2.08 +0.63", "B12 -2.446 -0.643 1.229 +2.20 -0.21", "B13 -0.643 -2.446 1.229 +2.20 -0.21", "B14 -2.447 1.230 -0.643 +2.20 -0.20", "B15 1.230 -2.447 -0.643 +2.20 -0.20", "B16 -0.642 1.230 -2.447 +2.20 -0.20", "B17 1.210 1.210 3.032 +2.20 +0.23", "B18 -2.426 -2.426 -0.572 +2.20 -0.23"]}, "references": {"C_N(-1)": "One C lies on a 4-fold site of N, with 4 B at 1.55 Å.", "Mg_B(-1)": "One Mg lies on a 4-fold site of B, with 4 N at 1.82 Å."}, "primitive_cell_Å": ["1.8049 -1.8049 0.0000", "-1.8049 0.0000 -1.8049", "1.8049 1.8049 0.0000"], "supercell_matrix": [[-3, 0, 3], [-3, 0, -3], [-3, -6, -3]], "nearest_image_Å": 10.8}, "run_times": ["r²SCAN relaxation in VASP, with core levels and a triplet's single point, 3 runs (216 atoms): 318 to 569 s each on 16 vCPUs (AMD EPYC, Intel Xeon).", "r²SCAN relaxation of the perfect cell in VASP, with core levels (216 atoms): 154 s on 16 vCPUs (AMD EPYC).", "r²SCAN single point in VASP, and its Bader charges in critic2, 4 runs (216 atoms): 117 to 168 s each on 16 vCPUs (AMD EPYC, Intel Xeon).", "r²SCAN single points without a core hole and with each, in VASP, from a semilocal warm-up, 5 runs (216 atoms): 161 to 753 s each on 16 vCPUs (AMD EPYC).", "HSE06 single point without a core hole, in VASP, from a semilocal warm-up, 3 runs (216 atoms): 494 to 591 s each on 16 vCPUs (AMD EPYC, Intel Xeon).", "HSE06 single point with a core hole, in VASP, from a semilocal warm-up, 5 runs (216 atoms): 319 to 685 s each on 16 vCPUs (AMD EPYC, Intel Xeon).", "PBEsol single points without a core hole and with each, in VASP, from a semilocal warm-up, 4 runs (216 atoms): 101 to 297 s each on 16 vCPUs (AMD EPYC).", "PBEsol single point without a core hole, in VASP, from a semilocal warm-up (216 atoms): 150 s on 16 vCPUs (AMD EPYC)."]}